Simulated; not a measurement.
{"formula": "CaNiAl", "space_group": "Pbcm", "property": "electric field gradients and quadrupole couplings", "method": {"name": "r²SCAN", "program": "our DFT code", "known_error": "In our tests on 74 crystals, 83 quadrupole couplings of various elements lay typically 10% from the measured ones, and within 25% four times in five, though small ones can be far off."}, "notes": ["The gradients are for atoms at rest. Vzz is the tensor's principal value of largest size. A coupling is the size of eQVzz/h, for the isotope's tabulated quadrupole moment Q (Stone, IAEA, INDC(NDS)-0833, 2021).", "The gradient at Ni is less sure than the known error says. In our repeats of gradients over 0.3 × 10²¹ V/m² that passed our other checks, our DFT code's and VASP's sizes differed by over a quarter at 17 of 48 sites of Ni and 12 of 44 of Ir, against 4% of all others."], "caution": "Some of these results are doubtful; see the notes after them.", "structure": {"cell": {"a": 5.616, "b": 7.543, "c": 5.398}, "sites": [["Ca", "4d", 0.1356, 0.0979, 0.25], ["Ni", "4d", 0.3881, 0.4804, 0.25], ["Al", "4c", 0.6003, 0.25, 0]], "relaxed_in": "r²SCAN", "starting_structure": "a calculated one from the Alexandria database"}, "values": {"sites": {"Ca": {"Vzz_1e21_V_per_m2": -2.92, "asymmetry": 0.2, "isotope": "43Ca", "quadrupole_coupling_size_MHz": 2.88, "highest_NQR_line_MHz": 0.615}, "Ni": {"Vzz_1e21_V_per_m2": -2.14, "asymmetry": 0.64, "isotope": "61Ni", "quadrupole_coupling_size_MHz": 8.39, "highest_NQR_line_MHz": 4.47}, "Al": {"Vzz_1e21_V_per_m2": -2.31, "asymmetry": 0.7, "Vzz_axis": "at 17° to its shortest bond (to Ni)", "isotope": "27Al", "quadrupole_coupling_size_MHz": 8.17, "highest_NQR_line_MHz": 2.27}}}, "ground_state": {"method": "r²SCAN", "program": "our DFT code", "energy_above_hull_meV_per_atom": 66, "magnetic_order": "none"}, "notes_on_the_results": {"notes": ["By Löwdin's projections, Al's p orbital along the axis of Vzz holds 0.93 electrons, and the two across it 0.84 each on average. These counts move charge from anions to cations, so they compare only between sites with like neighbours, and to about 0.03 electron. In our tests an imbalance of under 0.2 electron followed the gradient poorly.", "At Ca and Ni, a coarser mesh of k-points may change the gradient by up to a quarter, or by 0.04 × 10²¹ V/m² where it is small.", "The remaining notes are on the crystal's structure and ground state.", "Learned potentials relaxed some other structures of this formula and put them higher, and DFT didn't calculate them, so one may still be lower."]}, "run_times": {"this_property": ["Our DFT code, r²SCAN single point with electric field gradients, 2 runs (12 atoms): 12 s (392 k-points) and 17 s (768 k-points) on 16 vCPUs (AMD EPYC).", "Our DFT code, r²SCAN single point (12 atoms, 392 k-points): 15 s on 16 vCPUs (AMD EPYC).", "Together these used 12 vCPU-minutes."]}}